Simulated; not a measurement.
{"formula": "MgSO4·H2O", "space_group": "C2/c", "property": "point defect", "of": {"defect": "Cl on O's site", "site": ["O", "4e", 0, 0.8812, 0.25]}, "method": {"name": "DD-RSH-CAM supercell at one k-point, with the atoms held where r²SCAN left them after a search in PBEsol, and corrected for its size", "program": "VASP 6.6.1, with our DFT code for the band gap and the permittivities, and pydefect 0.10.1 for the correction", "known_error": "Seventeen donors' levels were 0.19 eV from measured ones on average, but the six deeper than 0.1 eV were 0.4 off and the worst 1.7."}, "notes": ["Only the nearest neighbours are listed, so longer bonds may be left out.", "In our tests on nine oxides of Zn, Cd or main-group metals, DD-RSH-CAM's gap was always wider than the measured one, by 0.7 eV on average. So this gap may be too wide, and levels may lie nearer one edge or both than is given.", "The remaining notes are on the crystal's structure and ground state.", "The gap in r²SCAN is typically 20 to 30% too narrow, by our tests."], "caution": "Some of these results are doubtful; see the notes after them.", "values": {"host_band_gap_eV": 10.79, "stable_charges": [1, -1], "transition_levels": [{"charges": "+1/-1", "above_valence_band_eV": 6.18, "below_conduction_band_eV": 4.61}]}, "structure": {"cell": {"a": 6.783, "b": 7.775, "c": 7.507, "beta": 116.09}, "sites": [["Mg", "4c", 0.25, 0.25, 0], ["H", "8f", 0.0875, 0.0439, 0.7057], ["S", "4e", 0, 0.4113, 0.25], ["O", "4e", 0, 0.8812, 0.25], ["O", "8f", 0.0259, 0.3037, 0.1013], ["O", "8f", 0.1972, 0.477, 0.8466]], "relaxed_in": "r²SCAN", "starting_structure": "a measured one from the Crystallography Open Database"}, "ground_state": {"method": "r²SCAN", "program": "our DFT code", "energy_above_hull_meV_per_atom": 0, "magnetic_order": "none"}, "notes_on_the_results": {"notes": ["Charges from +1 to −1 were calculated, in a supercell of 90 atoms whose images lie 10.3 Å apart. There, at one mean-value k-point, away from Γ, VASP relaxed 13 defect structures with PBEsol, and then, with r²SCAN, the best at each charge that the defect held. A relaxation stops, often at its first step in the second functional, once it is predicted to gain under 4 meV more in the first or 8 meV in the second, and that gain is counted. One that runs out of steps may have up to 50 meV left. The size correction (after Kumagai and Oba) uses a static permittivity of 4.5 to 7.8 by axis. Of three sites it is on the one that is lowest at a charge of +1, by 0.36 and 0.62 eV in PBEsol. Its other charges were started only there, and on another site its levels may differ.", "VASP then ran DD-RSH-CAM on three of the defect's structures and on the perfect cell, with the atoms held. Those are the states that were stable in r²SCAN or might become so, and the hybrid hasn't tested any other charge. The valence-band top is the perfect cell's highest level, moved by r²SCAN's step from its k-point to the true top, and the gap of 10.8 eV is DD-RSH-CAM's by our DFT code. DD-RSH-CAM's share of exact exchange falls from 100% at short range to 42% at long range, which is the inverse of the crystal's electronic permittivity, and is half way between at 0.3 Å.", "As the Fermi level rises through the gap, the defect's charge goes from +1 to −1. (+1/−1) lies 6.18 eV above the valence-band top and 4.61 eV below the conduction-band bottom. It takes more than one electron at once (negative U), and there the charge 0 lies 1.97 eV higher.", "Counting from the valence-band top, the study from r²SCAN's energies, in HSE06's gap of 7.7 eV, has (+1/−1) at 4.02 eV. That puts (+1/−1) 3.65 eV below HSE06's conduction-band bottom.", "At a charge of +1, it has 2 H at 1.76 Å and 2 Mg at 2.42 Å, where O had 2 H at 0.99 Å and 2 Mg at 2.15 Å, and 2 H atoms have moved 0.9 Å away from the defect's site. At a charge of −1, it has 2 Mg at 2.31 Å, 1 H at 2.44 Å and 1 O at 2.82 Å, where O had 2 H at 0.99 Å, 2 Mg at 2.15 Å and 1 O at 2.70 Å (of which 1 H is now 2.83 Å away), and lies 0.3 Å off the site, and 2 H atoms have moved 2.2 to 2.5 Å away from the defect's site.", "At a charge of +1, DD-RSH-CAM leaves a force of 1.6 eV/Å, net of any in the perfect cell, on an atom, so that state might gain up to some tenths of an eV by relaxing."]}, "run_times": {"this_property": ["Our DFT code, r²SCAN DFPT permittivity and Born charges with their ground state (18 atoms, 63 k-points, further k-points of its own for the field's response): 8 s on 16 vCPUs (AMD EPYC).", "Our DFT code, RPA@r²SCAN dielectric matrix at one q-point with its ground state (18 atoms, 3 k-points, 742 empty bands, 150 eV screening cutoff): 13 s on 16 vCPUs (Intel Xeon).", "Our DFT code, DD-RSH-CAM single point (18 atoms, 30 k-points): 22 s on 16 vCPUs (Intel Xeon).", "Our DFT code, r²SCAN single point (18 atoms, 63 k-points): 14 s on 4 vCPUs (Intel Xeon).", "Our DFT code, HSE06 single point (18 atoms, 30 k-points): 28 s on 16 vCPUs (Intel Xeon).", "Our DFT code, r²SCAN single point with band energies (18 atoms, 135 k-points, bands at 4 k-points): 21 s on 4 vCPUs (Intel Xeon).", "Our DFT code, r²SCAN DFPT Γ-point phonons, permittivity and Born charges with their ground state (18 atoms, 63 k-points, further k-points of its own for the field's response): 24 s on 16 vCPUs (AMD EPYC).", "pydefect, finite-size charge corrections, 14 runs: 2 to 3 s each on 4 vCPUs (AMD EPYC), summing to 33 s.", "Its runs, timed or not, include those on the perfect crystal, and the semilocal search for the defect's structures."]}}